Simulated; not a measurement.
{"formula": "EuHg5", "space_group": "Cmmm", "property": "Bader charges", "method": {"name": "r²SCAN, with Bader's analysis of the density", "program": "our DFT code", "known_error": "In our tests on over 100 crystals, our DFT code's and VASP's mean charges of an element differed by 0.01 e in the median, and by about 0.3 e at most, in perchlorates, where our DFT code's match a calculation with all the electrons."}, "notes": ["Sites are numbered by element in the order of the structure's list, and are given only where an element's atoms differ by 0.05 e or more.", "A Bader charge is not an oxidation state: in a salt it's usually smaller, and in an alloy it also counts how the atoms share the space.", "Our own script averages the atoms' charges, and gives any maximum of the density on a bond between two like atoms of a non-metal or metalloid to those atoms.", "Electrons between the atoms, as in an electride, count as an atom's unless the density has a maximum there.", "The values leave out spin–orbit coupling.", "The remaining notes are on the crystal's structure and ground state.", "r²SCAN puts Eu's filled 4f levels too high, which narrows the gap of a compound of divalent Eu or closes it, and its volume can be 5% too small.", "r²SCAN can choose the wrong magnetic order in a metal."], "caution": "The crystal's structure or ground state is in some doubt; see the notes after the results.", "values": {"mean_charges_e": {"Eu": 1.36, "Hg": -0.27}, "charges_of_unlike_sites_e": {"Hg1": -0.38, "Hg2": -0.28, "Hg3": -0.22}, "mean_basin_volumes_Å3": {"Eu": 20.4, "Hg": 27.0}}, "structure": {"cell": {"a": 4.643, "b": 13.804, "c": 4.846}, "sites": [["Eu", "2a", 0, 0, 0], ["Hg", "2c", 0.5, 0, 0.5], ["Hg", "4i", 0, 0.3292, 0], ["Hg", "4j", 0, 0.1674, 0.5]], "relaxed_in": "r²SCAN", "starting_structure": "a calculated one from the Open Quantum Materials Database"}, "ground_state": {"method": "r²SCAN", "program": "our DFT code", "energy_above_hull_meV_per_atom": 7, "magnetic_order": "antiferromagnetic"}, "notes_on_the_results": {"notes": ["The remaining notes are on the crystal's structure and ground state.", "The crystal lies 7 meV per atom above another structure of this formula, one built by analogy with a form of SrHg₅, in space group C2/m.", "A non-collinear magnetic order, of which none was calculated, is likely to be lower."]}, "run_times": {"this_property": ["Our DFT code, r²SCAN single point with Bader charges (12 atoms, 288 k-points, spin-polarised): 83 s on 16 vCPUs (Intel Xeon)."]}}